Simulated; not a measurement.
{"formula": "Na2CaPbF8", "space_group": "Pmmm", "property": "electric field gradients and quadrupole couplings", "method": {"name": "r²SCAN", "program": "dft", "known_error": "In our tests on 74 crystals, 83 quadrupole couplings of various elements lay typically 10% from the measured ones, and within 25% four times in five, though small ones can be far off."}, "notes": ["The gradients are for atoms at rest. Vzz is the tensor's principal value of largest size. A coupling is the size of eQVzz/h, for the isotope's tabulated quadrupole moment Q (Stone, IAEA, INDC(NDS)-0833, 2021). A site's number counts its element's sites in the structure's order.", "Spin–orbit coupling is left out, which can move the gradients at and beside Pb. In our tests it moved some heavy elements' by next to nothing, and Bi's in Bi₂Se₃ by over half.", "We haven't compared a gradient at Pb with measurement, so the known error doesn't cover it.", "The remaining notes are on the crystal's structure and ground state.", "The gap of a halide in r²SCAN is typically 25 to 35% too narrow, by our tests."], "caution": "Some of these results are doubtful; see the notes after them.", "structure": {"cell": {"a": 3.785, "b": 5.465, "c": 7.589}, "sites": [["Na", "2q", 0, 0, 0.2343], ["Ca", "1f", 0.5, 0.5, 0], ["Pb", "1h", 0.5, 0.5, 0.5], ["F", "2m", 0, 0.2586, 0], ["F", "2n", 0, 0.2753, 0.5], ["F", "4v", 0.5, 0.2672, 0.2758]], "relaxed_in": "r²SCAN", "starting_structure": "a calculated one from the Alexandria database"}, "values": {"sites": {"Na": {"Vzz_1e21_V_per_m2": 0.62, "asymmetry": 0.1, "Vzz_axis": "along a", "isotope": "23Na", "quadrupole_coupling_size_MHz": 1.55, "highest_NQR_line_MHz": 0.778}, "Ca": {"Vzz_1e21_V_per_m2": -3.6, "asymmetry": 0.62, "isotope": "43Ca", "quadrupole_coupling_size_MHz": 3.55, "highest_NQR_line_MHz": 0.73}, "Pb": {"Vzz_1e21_V_per_m2": 17.9, "asymmetry": 0.87}, "F1": {"Vzz_1e21_V_per_m2": 1.84, "asymmetry": 0.4}, "F2": {"Vzz_1e21_V_per_m2": 8.31, "asymmetry": 0.99}, "F3": {"Vzz_1e21_V_per_m2": 13.1, "asymmetry": 0.13}}}, "ground_state": {"method": "r²SCAN", "program": "dft", "energy_above_hull_meV_per_atom": 47, "magnetic_order": "none"}, "notes_on_the_results": {"notes": ["Where the asymmetry is near 1, Vzz's sign and axis say little."]}, "run_times": {"this_property": ["r²SCAN single point with electric field gradients (12 atoms, 240 k-points): 7 s on 4 vCPUs (AMD EPYC)."]}}